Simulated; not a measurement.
{"formula": "Ta3W", "space_group": "Fm-3m", "property": "a calculation that gave no result", "of": {"calculation": "a search for hops corrected by DFT", "settings": {"ion": "Ta", "by": "vacancy", "directions": 1}}, "method": {"name": "a search for hops corrected by DFT, for the crystal as relaxed in r²SCAN", "program": "UPET 0.3.1, and the DFT code"}, "caution": "The crystal's structure or ground state is in some doubt; see the notes after the results.", "structure": {"cell": {"a": 6.526}, "sites": [["Ta", "4a", 0, 0, 0], ["Ta", "8c", 0.25, 0.25, 0.25], ["W", "4b", 0.5, 0.5, 0.5]], "relaxed_in": "r²SCAN", "starting_structure": "an ordered model of a disordered alloy, made by putting other elements into a structure from the Materials Project or the Crystallography Open Database and relaxing it with the learned potential PET-OMat"}, "ground_state": {"method": "r²SCAN", "program": "dft", "energy_above_hull_meV_per_atom": 24, "magnetic_order": "none"}, "notes_on_the_results": {"notes": ["No barrier is given for Ta by vacancies, since DFT didn't settle the saddle in 10 steps from the learned potential's structure. The search ran in the learned potential PET-MAD, in a supercell of 64 atoms that repeats every 11.3 Å, with the crystal's lattice held. The vacancy is neutral, since the crystal is a metal. As the potential relaxes it, without DFT, the vacancy is lowest at Ta1. It is 1.11 eV higher at Ta2. In r²SCAN, with the potential's correction for the cell's size, Ta1 is the lowest, and Ta2 is 1.00 eV higher. Energies are counted from the vacancy's lowest form, and the potential's values, with the same correction for the cell's size, are in brackets. Those come from structures that the potential relaxed and DFT didn't. The vacancy's hop calculated in r²SCAN is one from Ta1 to Ta2, of 2.83 Å along ⟨111⟩, with its saddle at 1.37 eV (1.21). DFT's steps broke off before they had settled the saddle at 1.37 eV, so that energy is only the last step's, and is no result. The potential's own energies, on structures that it relaxed and DFT didn't, give 1.21 eV. Taken as they stand, DFT's give a path in all three directions at 1.37 eV, which includes 0.00 eV for the cell's size, from structures that the potential relaxed and DFT didn't. That figure comes from a run that broke down, so it is no result. In the supercell the potential has 1.21 eV for the saddle that limits its own easiest path, and on the same structures, with no atom moved, a second potential, PET-OMat, has 1.09 eV.", "The remaining notes are on the crystal's structure and ground state.", "The crystal lies 24 meV per atom above another structure of this formula, one from Alexandria in space group Immm."]}, "run_times": {"this_calculation": ["The learned potential PET-MAD, relaxations and nudged elastic bands for a vacancy's hops (63 atoms, at least 1 path, minima and saddles relaxed again with 255 atoms): 69 s on 16 vCPUs (Intel Xeon).", "The learned potential PET-MAD, finite-difference Hessian to precondition DFT's steps, 3 runs (63 atoms): 47 to 59 s each on 4 vCPUs, summing to 2.5 min.", "r²SCAN single point, 15 runs (63 atoms, 4×4×4 k-mesh): 23 to 76 s each on 16 vCPUs (AMD EPYC), summing to 14 min.", "Together these used 4.3 vCPU-hours."]}}